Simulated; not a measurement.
{"material": "amorphous Al₃₈Zr₃₅Si₂₇ oxide", "nominal_atomic_percent": {"Al": 13.52, "O": 64.41, "Si": 9.61, "Zr": 12.46}, "how_its_cells_were_made": "The learned potential PET-MAD-S 1.6 cooled 6 melts of about 103 atoms (starting temperature 3700 to 4400 K) at 81 to 97 K/ps, with its pressure corrected to DFT's, to 45% of their starting temperature, and then to 300 K in a few ps. VASP, in r²SCAN+rVV10 without spin, then relaxed each glass's atoms and volume at 0 K. Springs kept the hot anions from pairing. So fast a quench leaves more disorder than a real glass has, and the composition may really crystallise or unmix.", "cell": "Number 6 of 6. One cell's values scatter about the glass's.", "atoms_in_the_cell": {"Al": 14, "O": 67, "Si": 10, "Zr": 13}, "structure": {"method": "A learned potential's quench, last relaxed in r²SCAN+rVV10 by our DFT code.", "cubic_cell_side_angstrom": 10.919, "positions_angstrom": {"Al": [[9.87, 0.87, 3.0], [4.24, 2.11, 1.55], [6.93, 7.93, 9.5], [10.91, 2.56, 4.84], [1.99, 0.49, 3.61], [10.84, 3.35, 1.52], [6.75, 0.76, 2.81], [9.34, 8.52, 3.92], [0.58, 5.42, 6.16], [9.39, 10.74, 6.15], [1.59, 7.53, 0.14], [9.0, 7.48, 6.6], [9.55, 8.21, 10.17], [7.02, 6.43, 2.74]], "O": [[6.73, 8.78, 7.88], [4.91, 5.78, 0.17], [10.85, 9.5, 9.77], [0.28, 4.34, 4.82], [4.33, 0.97, 5.44], [9.61, 0.26, 0.89], [0.13, 2.25, 8.92], [10.18, 6.45, 5.78], [1.07, 8.87, 1.19], [4.84, 4.43, 8.59], [0.59, 0.13, 2.62], [5.89, 2.22, 2.25], [10.79, 5.09, 2.08], [2.58, 6.3, 8.74], [2.66, 8.46, 9.94], [2.49, 6.74, 1.42], [2.51, 3.1, 9.59], [6.14, 6.43, 8.84], [4.76, 6.11, 5.9], [8.23, 7.15, 3.82], [3.58, 9.67, 1.18], [1.42, 8.51, 7.66], [3.52, 4.59, 4.07], [2.04, 0.24, 10.02], [5.16, 10.66, 8.33], [9.11, 3.45, 0.89], [4.57, 1.03, 0.2], [3.63, 3.73, 1.4], [8.47, 3.96, 4.14], [10.66, 2.51, 3.04], [3.08, 3.38, 6.56], [9.78, 2.91, 6.57], [8.32, 6.87, 10.11], [6.81, 0.85, 4.73], [3.25, 1.52, 2.92], [9.08, 8.52, 1.01], [7.23, 3.37, 7.64], [10.85, 7.66, 3.55], [2.42, 9.77, 4.01], [8.19, 9.46, 9.74], [4.01, 8.37, 7.68], [5.42, 10.47, 3.3], [10.67, 10.52, 7.28], [10.89, 6.93, 10.56], [7.68, 6.33, 6.61], [9.02, 10.03, 3.07], [0.4, 4.2, 10.73], [5.46, 9.57, 5.8], [9.19, 4.03, 9.04], [9.79, 1.02, 4.88], [6.06, 4.95, 2.75], [7.11, 10.46, 1.44], [0.56, 4.54, 7.7], [2.21, 5.97, 6.08], [7.68, 1.73, 9.65], [8.25, 1.64, 2.76], [8.32, 5.62, 1.85], [1.6, 1.75, 4.87], [6.87, 4.21, 10.21], [8.02, 0.56, 7.04], [5.7, 8.89, 10.47], [3.28, 7.03, 3.83], [9.08, 9.04, 5.6], [6.09, 3.55, 5.48], [5.68, 7.44, 2.33], [9.78, 8.07, 8.09], [0.85, 1.99, 0.64]], "Si": [[3.43, 5.94, 5.01], [2.68, 7.86, 8.44], [5.28, 9.3, 7.38], [5.61, 5.24, 9.8], [1.05, 2.82, 10.16], [5.41, 10.88, 4.88], [7.72, 3.26, 9.19], [8.67, 9.98, 1.42], [10.35, 3.39, 8.01], [0.05, 9.23, 8.15]], "Zr": [[7.26, 10.89, 8.8], [5.39, 9.18, 1.55], [9.55, 5.42, 0.14], [3.82, 10.44, 10.17], [3.49, 2.65, 4.82], [0.67, 10.73, 0.49], [7.71, 2.52, 5.7], [6.18, 5.19, 6.88], [9.82, 5.58, 3.73], [2.83, 4.4, 8.17], [7.57, 3.54, 2.26], [4.06, 5.49, 2.02], [1.82, 8.24, 3.0]]}}, "density": {"method": "The volume that VASP's r²SCAN+rVV10 gave after the learned potential's quench.", "known_error": "It was 4% from the measured density (root mean square) in 45 oxide glasses and dense films.", "g_per_cm3": 3.72}, "thermal_conductivity": {"method": "Calculated by the harmonic theory of Allen and Feldman, in r²SCAN+rVV10 without spin, by our plane-wave PAW DFT code. That relaxed the cell's atoms again at its volume, to 0.003 eV/Å, and found its force constants by perturbation theory, at 500 eV and Γ. They were interpolated to 4×4×4 wavevectors, with the long-ranged forces of the Born charges. A mode's diffusivity sums its couplings to the others by the heat flux, and we gave that sum's delta function a Gaussian's standard deviation of 1.3 meV, which is four spacings of the lower half of the modes. The modes have Bose–Einstein statistics, and the structure is frozen at every temperature. Anharmonicity, the long free paths of sound waves, any electrons' heat and a film's interfaces are left out.", "known_error": "It usually reads low, and it failed its check on films. For about 55 bulk oxide glasses at room temperature, it gave a median 0.8 of the measured value, and 0.65 to 1.1 for eight in ten. About a quarter of those were measured as diffusivities, which we multiplied by our own heat capacities. For 19 oxide and nitride films the median was 0.8 too, but that range was 0.5 to 1.6, and it predicted the changes between one laboratory's films no better than assuming none. In–Zn and In–Ga–Zn oxides read 0.45 to 0.75, and no oxide of Hf or Zr could be checked. Other temperatures are nearly unchecked, and the cold values can be much lower still, as Si₃N₄'s was at 100 K.", "at_300_k_w_per_m_k": 0.897, "along_x_y_and_z_at_300_k_w_per_m_k": [0.928, 0.914, 0.848], "by_temperature_w_per_m_k": {"100 K": 0.424, "150 K": 0.604, "200 K": 0.733, "250 K": 0.827, "300 K": 0.897, "400 K": 0.987, "500 K": 1.04, "600 K": 1.07}}, "dielectric_response": {"method": "Perturbation theory in r²SCAN+rVV10 by our DFT code, on a shifted 2×2×2 mesh, with the ions' part from the harmonic modes at Γ. One soft mode can dominate that part in a cell.", "known_error": "These weren't themselves checked against measurements. In 356 oxide cells both constants were a median 2% above those of a method in VASP, whose static constant erred by about 25% against measured oxides. That one was 1.6 to 1.8 times too high for five of nine films with much La or Zr, and only 0.4 to 0.6 of the four highest measured constants, those of Nb₂O₅, SrTa₂O₆, LaLuO₃ and a bismuth borate.", "electronic_dielectric_constant": 3.22, "static_dielectric_constant": 10.6, "mean_born_charges_e": {"Al": 2.88, "O": -2.01, "Si": 3.4, "Zr": 4.61}}, "run_times": ["r²SCAN+rVV10 relaxation, perturbation theory with a field and Allen–Feldman sums in our DFT code (104 atoms): 504 s on 16 vCPUs (AMD EPYC)."]}